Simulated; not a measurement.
{"formula": "MgTe2O5", "space_group": "Pbcn", "property": "surface energy and band edges", "of": {"face": "(0 1 0)", "termination": "MgO3, with 2 Te at 0.98 Å beneath it as cut"}, "method": {"name": "r²SCAN on a slab, with HSE06 for the band edges that are marked so", "program": "dft", "known_error": "In our tests on ten faces, ionisation energies were on average 0.4 eV off in HSE06 and 0.8 in r²SCAN, and up to 1.1 and 1.7 too low (MgO), and seven faces' affinities 0.3 and 0.4 eV off on average, and up to 0.9 and 1.2; the surface energy is untested."}, "notes": ["The cut breaks 9.2 Mg–O (2.08 Å) bonds per nm², for the two new faces together.", "The slab is bare and stoichiometric. A learned potential (PET-OMat) chose its cut and starting positions, from which r²SCAN relaxed it, with its middle held. A reconstruction may have been missed.", "The values leave out spin–orbit coupling.", "The remaining notes are on the crystal's structure and ground state.", "The gap in r²SCAN is typically 20 to 30% too narrow, by our tests."], "values": {"surface_energy_J_per_m2": 0.67, "ionisation_energy_eV": 6.09, "electron_affinity_eV": 3.35, "ionisation_energy_hse06_eV": 6.52, "electron_affinity_hse06_eV": 3.15, "gap_at_face_eV": 2.74, "tensile_surface_stress_averaged_over_directions_N_per_m": -0.1, "outer_atoms_move_out_from_slab_middle_A": {"O": 0.12, "Mg": -0.3}}, "structure": {"cell": {"a": 7.291, "b": 10.697, "c": 5.988}, "sites": [["Mg", "4c", 0, 0.0574, 0.25], ["Te", "8d", 0.1347, 0.3455, 0.009], ["O", "4c", 0, 0.4372, 0.25], ["O", "8d", 0.1485, 0.066, 0.5504], ["O", "8d", 0.1897, 0.2051, 0.1832]], "relaxed_in": "r²SCAN", "starting_structure": "a measured one from the Crystallography Open Database", "slab": {"atoms": 64, "thickness_A": 21.4, "surface_cell": {"a": 5.99, "b": 7.29, "gamma": 90.0}}}, "ground_state": {"method": "r²SCAN", "program": "dft", "energy_above_hull_meV_per_atom": 10, "magnetic_order": "none"}, "run_times": {"this_property": ["The learned potential PET-OMat, first guess at the structure, which DFT may not use (32 atoms): 9 s on 4 vCPUs (Intel Xeon).", "The learned potential PET-OMat, screening and relaxations of candidate slabs, 3 runs (at most 128 atoms): from 58 s (1 face) to 8.4 min (12 faces) on 16 vCPUs (Intel Xeon), summing to 12 min.", "r²SCAN relaxation in a fixed cell, 6 runs (cell with vacuum): from 9 s (32 atoms, 9 k-points, 5 steps) to 60 s (96 atoms, 6 k-points, 9 steps) on 16 vCPUs (AMD EPYC), summing to 3.9 min.", "r²SCAN single point, 7 runs (cell with vacuum): from 14 s (64 atoms, 3 k-points) to 40 s (96 atoms, 8 k-points) on 16 vCPUs (AMD EPYC), summing to 2.8 min.", "r²SCAN single point, 5 runs (32 atoms): from 19 s (30 k-points) to 27 s (32 k-points) on 4 vCPUs (AMD EPYC), summing to 1.9 min.", "r²SCAN single point with band energies, 3 runs (cell with vacuum): from 60 s (64 atoms, 12 k-points, bands at 29 k-points) to 1.8 min (96 atoms, 8 k-points, bands at 18 k-points) on 16 vCPUs (AMD EPYC), summing to 3.9 min.", "r²SCAN single point with band energies, 2 runs (32 atoms, bands at 1 k-point): 16 s (18 k-points) and 20 s (24 k-points) on 4 vCPUs (AMD EPYC).", "HSE06 single point with band energies (32 atoms, 24 k-points, bands at 1 k-point): 55 s on 16 vCPUs (AMD EPYC).", "HSE06 single point, 3 runs (cell with vacuum): from 33 s (32 atoms, 6 k-points) to 1.7 min (64 atoms, 4 k-points) on 16 vCPUs (AMD EPYC), summing to 3.6 min.", "Together these used 7.3 vCPU-hours.", "These runs were for 3 cuts of its faces together."]}}